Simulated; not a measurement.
{"formula": "AcSF", "space_group": "P4/nmm", "property": "point defect", "of": {"defect": "Fe on Ac's site"}, "method": {"name": "r²SCAN supercell at one k-point, searched from several starting structures in PBEsol, relaxed in VASP, given its energies by single points in our DFT code, corrected for its size, and set against HSE06's band edges", "program": "VASP 6.6.1 for the supercells' structures, with our DFT code for their energies, our DFT code for the band edges and the permittivity, and pydefect 0.10.1 for the correction", "known_error": "Twenty-nine levels of Ti to Cu, nearly all in tetrahedral semiconductors, were 0.2 eV from measured ones on average, but both in gaps of over 3.5 eV were 0.8 too high; formation energies were 0.5 eV off for Schottky and Frenkel pairs, nearly all in halides, and a like calculation of neutral oxygen vacancies was 0.8 eV off. All those tests but the oxygen vacancies' had VASP's energies for the supercells, and not our DFT code's. The cells weren't relaxed again in our DFT code, which would usually change the energies only slightly. A capture's relaxation and emission peak are more sensitive to that."}, "notes": ["Charges from +1 to −3 were calculated, in a supercell of 48 atoms whose images lie 11.0 Å apart. There, at one mean-value k-point, away from Γ, VASP relaxed 33 defect structures with PBEsol, and then, with r²SCAN, the best at each charge that the defect held. A relaxation stops, often at its first step in the second functional, once it is predicted to gain under 4 meV more in the first or 8 meV in the second, and that gain is counted. One that runs out of steps may have up to 50 meV left. The size correction (after Kumagai and Oba) uses a static permittivity of 15.4 to 15.9 by axis.", "Where Fe has a partly filled d or f shell, its levels are less sure, since r²SCAN misplaces such a shell.", "F₂ is taken as no richer than at 1000 K and 1 bar, and all else is at 0 K.", "The remaining notes are on the crystal's structure and ground state.", "The gap in r²SCAN is typically 20 to 30% too narrow, by our tests."], "caution": "Some of these results are doubtful; see the notes after them.", "values": {"host_band_gap_eV": 2.92, "stable_charges": [1, 0, -1], "transition_levels": [{"charges": "+1/0", "above_valence_band_eV": 0.64, "below_conduction_band_eV": 2.28}, {"charges": "0/-1", "above_valence_band_eV": 1.39, "below_conduction_band_eV": 1.53}], "formation_energy_with_fermi_level_at_valence_band_top_eV": {"+1": 1.53, "0": 2.17, "-1": 3.55, "-2": 6.55}, "formation_energy_with_fermi_level_in_mid_gap_eV": 2.09, "growth_for_these_energies": {"favours_the_defect": "most", "chemical_potentials_from_elements_at_0_K_eV": {"Fe": -0.79, "Ac": -6.04}, "in_equilibrium_with": ["solid Ac₂SF₄ from Alexandria", "solid Fe₄S₅ from Alexandria", "solid FeS₂ from the Materials Project"]}, "unpaired_electrons": {"+1": 4, "0": 5, "-1": 4}, "capture_of_a_carrier": {"charge_before": 0, "captures": "electron", "zero_phonon_line_eV": 1.53, "relaxation_energy_eV": 0.97, "mean_phonon_energy_meV": 20, "huang_rhys_factor": 48.4, "classical_barrier_to_nonradiative_capture_eV": 0.08, "emission_peak_if_radiative_eV": 0.56, "emission_width_at_300_K_eV": 0.54}}, "structure": {"origin_choice": 2, "cell": {"a": 4.218, "c": 7.1}, "sites": [["Ac", "2c", 0.25, 0.25, 0.2299], ["S", "2c", 0.25, 0.25, 0.6566], ["F", "2a", 0.75, 0.25, 0]], "relaxed_in": "r²SCAN", "starting_structure": "a guess, made by putting other elements into another crystal's structure, and relaxing or resizing it with learned potentials"}, "ground_state": {"method": "r²SCAN", "program": "our DFT code", "energy_above_hull_meV_per_atom": 0, "magnetic_order": "none"}, "notes_on_the_results": {"notes": ["Aligned by the mean electrostatic potential, HSE06's valence-band top lies 0.46 eV below r²SCAN's, and its conduction-band bottom 0.05 eV above r²SCAN's, whose gap is 2.41 eV with the supercell's settings. These values leave out spin–orbit coupling, which narrows the ground state's gap by 0.07 eV. Unless it is said below, a deep level stays put while those edges move, so its depth changes by that edge's shift.", "The formation energies and levels are from single points in our DFT code with r²SCAN, at the same k-point, on the structures that VASP relaxed: the perfect cell's and the defect's at charges of +1, 0, −1, −2 and −3. The elements' energies are our DFT code's too, as the chemical potentials are. The structures, the spins, the orbitals that decide which states count and the relaxation that follows a capture are VASP's. So are r²SCAN's own gap and band edges above.", "At a charge of −1, with four unpaired electrons and 93% of the atoms' spin on one Fe, it has 3 S at 2.25 to 2.31 Å, where Ac had 4 F at 2.67 Å and 5 S at 3.03 to 3.09 Å (of which 2 S are now 3.78 Å away and 4 F are now 3.15 to 4.24 Å away), and lies 1.4 Å off the site. At a charge of 0, with five unpaired electrons and 83% of the atoms' spin on one Fe, it has 4 S at 2.21 to 2.44 Å, where Ac had 4 F at 2.67 Å and 5 S at 3.03 to 3.09 Å (of which 2 S are now 4.55 Å away and 4 F are now 3.45 to 5.49 Å away), and lies 2.4 Å off the site. At a charge of +1, with four unpaired electrons and 90% of the atoms' spin on one Fe, it has 4 S at 2.20 to 2.27 Å, where Ac had 4 F at 2.67 Å and 5 S at 3.03 to 3.09 Å (of which 1 S is now 3.65 Å away and 4 F are now 3.50 to 3.93 Å away), and lies 1.2 Å off the site, and 2 S atoms have moved 0.8 Å towards the defect's site.", "At a charge of 0 the defect can capture an electron from the conduction-band bottom, which frees 1.53 eV. The atoms then move, by 9.8 amu^½ Å in mass-weighted distance, and give 0.97 eV to phonons, so the emission peaks at 0.56 eV. Of that relaxation, 0.28 eV is the correction for the cell's size, mostly for the ions' polarisation beyond it. The motion and its forces are only those within the cell. By the forces that set off that motion, the phonons' mean energy is 20 meV, and so the Huang–Rhys factor is 48. That makes the band 0.33 eV wide at half its height in the cold, and 0.54 eV at 300 K. The two states' parabolas cross 0.08 eV up, which is the classical barrier to capture without light. Any error in HSE06's gap passes into these energies. Stiff modes rule the phonons' mean energy, so the Huang–Rhys factor is a lower bound. This isn't the light of a transition within Fe's own d or f shells, which wasn't calculated. In our tests in GaN, this method's emission peaks were 0.15 to 0.9 eV too low.", "With the Fermi level at the valence-band top, the formation energy is 10.54 eV at a charge of −3. By these runs that charge is never stable, and in a larger cell the defect may not keep it.", "At a charge of 0 it has moved so far that it is really an interstitial beside a vacancy. Only the nearest neighbours are listed, so longer bonds may be left out. HSE06 often makes so wide a gap too narrow, by a few tenths of an eV or, in the widest, by over 2 eV, so levels may lie further from one edge or both than is given, and one just inside the true gap may be missed. The edges' error also passes into the formation energies of charged states, and of those with a shallow or localised carrier."]}, "run_times": {"this_property": ["Our DFT code, r²SCAN single point, 7 runs: from 4 s (6 atoms, 64 k-points) to 8.1 min (48 atoms, 1 k-point, spin-polarised, charged cell) on 4 vCPUs (Intel Xeon), summing to 31 min.", "Our DFT code, HSE06 single point with band energies (6 atoms, 64 k-points, bands at 1 k-point): 24 s on 16 vCPUs (AMD EPYC).", "Our DFT code, r²SCAN single point with band energies (6 atoms, 144 k-points, bands at 4 k-points): 7 s on 4 vCPUs (Intel Xeon).", "Our DFT code, r²SCAN DFPT Γ-point phonons, permittivity and Born charges with their ground state (6 atoms, 128 k-points, 128-point k-mesh for the field's response in a reduced basis, 864-point k-mesh for the sum of the electric susceptibility): 65 s on 16 vCPUs (Intel Xeon).", "pydefect, finite-size charge corrections, 32 runs: 1 to 4 s each on 4 vCPUs, summing to 83 s.", "Its runs, timed or not, include those on the perfect crystal, and any on an element, but not those behind its hull of competing phases."]}}